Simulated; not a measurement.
{"formula": "La2Cr2C2N", "space_group": "C2/m", "property": "orbital make-up of the electronic states", "method": {"name": "r²SCAN, with Löwdin's projections of the states", "program": "our DFT code", "known_error": "In our tests on 61 crystals, our DFT code and VASP agreed within 0.05 eV on a centre and 1 point on a share nine times in ten, but another choice of orbitals often changes a share by 10 to 60% of itself, and typically moves a centre by 0.1 eV, or by 0.3 for an early metal's d and 0.7 for a metal's p."}, "notes": ["Our DFT code projects the states on free atoms' orbitals, made orthogonal by Löwdin's method, and our own script averages over energy, so counts and shares are approximate.", "A shell's centre is the mean energy of the middle 80% of its filled states, over all its element's atoms, and its marks are the means around their 10% and 90% points. Its count includes its share of the bonds, so a formally empty shell has one too.", "What a shell has below the lowest energy that is counted, as in the 2s bands of N, O and F, is left out, so its count can be short.", "Energies are from the Fermi level, and states are counted down to −12 eV. A shell may have gaps between its marks, so its centre is a mean and needn't be a level. Weight in a distant band can pull a mark far out, and the centre too.", "Densities of states are of both spins, and are converged to about 5%, except beside narrow peaks and in dips. Those at the Fermi level are averaged over about 0.1 eV, so beside a steep edge they take in its tail.", "The rest of the states lies in shells that aren't named, such as most elements' outer s, or in no orbital, as between the atoms. Most metals' empty p shells aren't projected on, so their neighbours' counts and shares take in part of that weight.", "The d shell of La is wide enough to take in part of the neighbours' states, so its weight in the filled states and at the Fermi level can be too high.", "The f shell of La is empty in the free atom, so its count is mixed in from other states, and its weight in the filled states and at the Fermi level depends much on the projection.", "The remaining notes are on the crystal's structure and ground state.", "r²SCAN can give a metal moments that are too large, or that the real one lacks, and can choose the wrong order.", "r²SCAN puts the magnetic metals Cr, Fe and Co too low in energy beside many of their compounds, so this crystal's energy above the hull may be too high."], "values": {"filled_shells": {"La 5d": {"electrons_per_atom": 1.9, "centre_eV": -2.77, "lower_mark_eV": -7.3, "upper_mark_eV": -0.4}, "La 4f": {"electrons_per_atom": 0.2, "centre_eV": -2.08, "lower_mark_eV": -5.4, "upper_mark_eV": -0.2}, "Cr 3d": {"electrons_per_atom": 4.8, "centre_eV": -2.58, "lower_mark_eV": -6.0, "upper_mark_eV": -0.4}, "C 2p": {"electrons_per_atom": 3.2, "centre_eV": -3.28, "lower_mark_eV": -4.6, "upper_mark_eV": -1.8}, "N 2p": {"electrons_per_atom": 3.9, "centre_eV": -4.7, "lower_mark_eV": -5.7, "upper_mark_eV": -2.7}}, "states_at_the_fermi_level_per_eV_per_atom": 0.52, "mean_states_per_eV_per_atom_in_ranges_from_the_fermi_level": {"−1.5 to 0 eV": 0.62, "−0.3 to 0 eV": 0.5, "0 to 0.3 eV": 0.53, "0 to 1.5 eV": 0.65}, "shares_at_the_fermi_level_percent": {"Cr 3d": 52, "La 5d": 24, "C 2p": 11, "La 4f": 6, "N 2p": 3, "the rest": 5}, "states_at_the_fermi_level_per_eV_per_atom_of_its_element": {"La 5d": 0.43, "La 4f": 0.11, "Cr 3d": 0.95, "C 2p": 0.19, "N 2p": 0.094}}, "structure": {"cell": {"a": 10.563, "b": 3.429, "c": 6.615, "beta": 122.31}, "sites": [["La", "4i", 0.4277, 0, 0.6657], ["Cr", "4i", 0.1975, 0, 0.0771], ["C", "4i", 0.1992, 0, 0.7672], ["N", "2a", 0, 0, 0]], "relaxed_in": "r²SCAN", "starting_structure": "a calculated one from the Alexandria database"}, "ground_state": {"method": "r²SCAN", "program": "our DFT code", "energy_above_hull_meV_per_atom": 99, "magnetic_order": "antiferromagnetic"}, "notes_on_the_results": {"notes": ["Within 1.5 eV of the Fermi level the density of states, per eV and atom and averaged over about 0.1 eV, is highest (0.87) at +1.30 eV. Within 1.5 eV of the Fermi level it is lowest (0.35) at −1.20 eV."]}, "run_times": {"this_property": ["Our DFT code, r²SCAN single point with density of states (14 atoms, 11×11×11 k-mesh, 20×20×20 k-mesh for the density of states, spin-polarised): 10 min on 16 vCPUs (AMD EPYC)."]}}